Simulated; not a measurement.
{"formula": "Mg11Pd4In9", "space_group": "Cmmm", "property": "plasma frequency and Fermi velocity", "method": {"name": "r²SCAN", "program": "The DFT code and BoltzTraP2 26.3.1", "known_error": "In our tests on 28 metals, its plasma frequencies missed the measured ones by 13% in the median and were mostly too high, most of all in the magnets Fe and FeSn, at 1.7 and 2.6 times the measured."}, "notes": ["BoltzTraP2 interpolated the bands from 10032 irreducible k-points. The sums over the Fermi surface are at 300 K, without spin–orbit coupling. The plasma frequency is Drude's, unscreened. All electrons are taken to have one mean free path λ, which isn't calculated. Correlations that make electrons heavier are left out."], "structure": {"cell": {"a": 13.907, "b": 20.693, "c": 3.406}, "sites": [["Mg", "2a", 0, 0, 0], ["Mg", "4g", 0.3125, 0, 0], ["Mg", "4i", 0, 0.1559, 0], ["Mg", "4i", 0, 0.3734, 0], ["Mg", "8p", 0.2438, 0.1724, 0], ["Pd", "8q", 0.1495, 0.3995, 0.5], ["In", "2c", 0.5, 0, 0.5], ["In", "8q", 0.108, 0.2614, 0.5], ["In", "8q", 0.1473, 0.0735, 0.5]], "relaxed_in": "r²SCAN", "starting_structure": "a calculated one from the Alexandria database"}, "values": {"plasma_frequency_eV": 5.0, "rms_fermi_velocity_1e5_m_per_s": 8.25, "resistivity_times_mean_free_path_1e-16_ohm_m2": 17.6, "lowest_plasma_frequency_eV": 4.24, "highest_plasma_frequency_eV": 6.22, "resistivity_times_mean_free_path_along_best_axis_1e-16_ohm_m2": 12.8, "resistivity_times_mean_free_path_along_worst_axis_1e-16_ohm_m2": 21.6}, "ground_state": {"method": "r²SCAN", "program": "dft", "energy_above_hull_meV_per_atom": 6, "magnetic_order": "none"}, "notes_on_the_results": {"notes": ["The plasma frequency is 6.22 eV along c, 4.29 along b and 4.24 along a, with a root mean square of 5.00. On their own k-mesh, these sums have 0.29 states per eV and atom at the Fermi level.", "The resistivity times λ is 12.8 × 10⁻¹⁶ Ω m² along c, 21.5 along a and 21.6 along b, with a harmonic mean of 17.6."]}, "run_times": {"this_property": ["r²SCAN single point with band energies, 28 runs (24 atoms, 108 k-points): from 12 s (bands at 36 k-points) to 4.5 min (bands at 912 k-points) on 16 vCPUs, summing to 53 min.", "BoltzTraP2, band interpolation and Boltzmann transport, 5 runs (24 atoms): from 3 s (11 bands, 36 irreducible k-points) to 16 s (12 bands, 1,372 irreducible k-points) on 4 vCPUs (AMD EPYC), summing to 38 s.", "BoltzTraP2, band interpolation and Boltzmann transport, 2 runs (24 atoms, 12 bands): 52 s (3,749 irreducible k-points) and 6.1 min (10,032 irreducible k-points) on 32 vCPUs (AMD EPYC).", "Together these used 18 vCPU-hours."]}}